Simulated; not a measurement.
{"formula": "RbZnP3O9", "space_group": "R32", "property": "infrared spectrum", "method": {"name": "r²SCAN, from the harmonic vibrations at Γ and the Born charges", "program": "dft", "known_error": "In our tests of r²SCAN on 200 measured infrared and Raman lines of 41 crystals, half of the frequencies were within 1.6% and nine in ten within 7%, soft ones worst, but no intensity was compared with a measurement."}, "notes": ["By symmetry, the optical modes are 5A1, seen in Raman spectra alone; 8A2, seen in infrared spectra alone; and 13E, seen in both Raman and infrared spectra.", "Only a few kinds of bond are examined in naming a mode's motion, so it may also stretch others.", "The lines are at their harmonic, transverse frequencies, and a negative one is imaginary. Stability away from Γ wasn't calculated. Intensities are areas, averaged over directions and for a mole of the formula as it's written. A relative one has the largest as 100, and is null where symmetry forbids the line. Brackets give the direction of the field that is absorbed. Only the main shares of the kinetic energy are given.", "The remaining notes are on the crystal's structure and ground state.", "The gap in r²SCAN is typically 20 to 30% too narrow, by our tests."], "caution": "Some of these results are doubtful; see the notes after them.", "structure": {"cell": {"a": 10.273, "c": 7.351}, "sites": [["Rb", "3a", 0, 0, 0], ["Zn", "3b", 0, 0, 0.5], ["P", "9d", 0.4298, 0, 0], ["O", "9e", 0.3422, 0, 0.5], ["O", "18f", 0.0921, 0.9033, 0.3342]], "relaxed_in": "r²SCAN", "starting_structure": "a calculated one from the Materials Cloud three-dimensional crystals database, as copied in the data set Massive Atomic Diversity"}, "values": {"infrared_active_lines": 21, "strongest_line_cm-1": null, "as_calculated_for_the_unstable_structure": {"strongest_line_cm-1": 1264, "its_intensity_km_per_mol": 2587, "total_intensity_km_per_mol": 9200, "highest_polar_longitudinal_frequency_cm-1": 1324, "lines": [{"frequency_cm-1": -81, "symmetry": "A2 (∥ c)", "relative_intensity": 0, "raman_active": false, "kinetic_energy": "O 91%"}, {"frequency_cm-1": 45, "symmetry": "E (⊥ c)", "relative_intensity": 1, "raman_active": true, "kinetic_energy": "Rb 69%, O 19%"}, {"frequency_cm-1": 107, "symmetry": "A2 (∥ c)", "relative_intensity": 2, "raman_active": false, "kinetic_energy": "Rb 76%"}, {"frequency_cm-1": 109, "symmetry": "E (⊥ c)", "relative_intensity": 0, "raman_active": true, "kinetic_energy": "O 65%, P 16%"}, {"frequency_cm-1": 149, "symmetry": "A2 (∥ c)", "relative_intensity": 1, "raman_active": false, "kinetic_energy": "O 45%, Zn 43%"}, {"frequency_cm-1": 166, "symmetry": "E (⊥ c)", "relative_intensity": 7, "raman_active": true, "kinetic_energy": "Zn 45%, O 44%"}, {"frequency_cm-1": 189, "symmetry": "A1", "relative_intensity": null, "raman_active": true, "kinetic_energy": "O 78%, P 22%"}, {"frequency_cm-1": 240, "symmetry": "E (⊥ c)", "relative_intensity": 10, "raman_active": true, "kinetic_energy": "O 80%, Zn 19%"}, {"frequency_cm-1": 247, "symmetry": "A2 (∥ c)", "relative_intensity": 1, "raman_active": false, "kinetic_energy": "O 58%, Zn 31%"}, {"frequency_cm-1": 287, "symmetry": "E (⊥ c)", "relative_intensity": 0, "raman_active": true, "kinetic_energy": "O 89%"}, {"frequency_cm-1": 330, "symmetry": "A1", "relative_intensity": null, "raman_active": true, "kinetic_energy": "O 97%"}, {"frequency_cm-1": 358, "symmetry": "E (⊥ c)", "relative_intensity": 0, "raman_active": true, "kinetic_energy": "O 96%"}, {"frequency_cm-1": 393, "symmetry": "A2 (∥ c)", "relative_intensity": 7, "raman_active": false, "kinetic_energy": "O 59%, P 40%"}, {"frequency_cm-1": 418, "symmetry": "E (⊥ c)", "relative_intensity": 0, "raman_active": true, "kinetic_energy": "O 77%, P 20%"}, {"frequency_cm-1": 490, "symmetry": "A2 (∥ c)", "relative_intensity": 50, "raman_active": false, "kinetic_energy": "O 55%, P 44%"}, {"frequency_cm-1": 504, "symmetry": "A1", "relative_intensity": null, "raman_active": true, "kinetic_energy": "O 94%"}, {"frequency_cm-1": 510, "symmetry": "E (⊥ c)", "relative_intensity": 12, "raman_active": true, "kinetic_energy": "O 62%, P 37%"}, {"frequency_cm-1": 576, "symmetry": "E (⊥ c)", "relative_intensity": 5, "raman_active": true, "kinetic_energy": "O 80%, P 20%"}, {"frequency_cm-1": 674, "symmetry": "A1", "relative_intensity": null, "raman_active": true, "kinetic_energy": "O 57%, P 43%"}, {"frequency_cm-1": 733, "symmetry": "E (⊥ c)", "relative_intensity": 5, "raman_active": true, "kinetic_energy": "P 65%, O 35%"}, {"frequency_cm-1": 873, "symmetry": "A2 (∥ c)", "relative_intensity": 79, "raman_active": false, "kinetic_energy": "O 87%", "motion": "stretches P–O"}, {"frequency_cm-1": 1028, "symmetry": "E (⊥ c)", "relative_intensity": 60, "raman_active": true, "kinetic_energy": "O 78%, P 22%", "motion": "stretches P–O"}, {"frequency_cm-1": 1092, "symmetry": "E (⊥ c)", "relative_intensity": 14, "raman_active": true, "kinetic_energy": "O 85%", "motion": "stretches P–O"}, {"frequency_cm-1": 1174, "symmetry": "A1", "relative_intensity": null, "raman_active": true, "kinetic_energy": "O 73%, P 27%", "motion": "stretches P–O"}, {"frequency_cm-1": 1264, "symmetry": "E (⊥ c)", "relative_intensity": 100, "raman_active": true, "kinetic_energy": "O 54%, P 46%", "motion": "stretches P–O"}, {"frequency_cm-1": 1264, "symmetry": "A2 (∥ c)", "relative_intensity": 0, "raman_active": false, "kinetic_energy": "O 55%, P 45%", "motion": "stretches P–O"}]}}, "ground_state": {"method": "r²SCAN", "program": "dft", "energy_above_hull_meV_per_atom": 8, "magnetic_order": "none"}, "notes_on_the_results": {"notes": ["No line or strength counts as a value, since the structure is unstable.", "The Born charges, as means over directions and each element's atoms, are 1.24 for Rb, 2.45 for Zn, 3.52 for P and −1.58 for O. A line's dipole needn't follow from the mean Born charges, since their principal values run from −3.42 to −0.79 for O.", "An imaginary frequency means that in r²SCAN the crystal would distort along that vibration. Moving the atoms along the vibration at 81i cm⁻¹ would lower the space group to R3.", "The remaining notes are on the crystal's structure and ground state.", "The crystal lies 8 meV per atom above another structure of this formula, one from OQMD in space group R3."]}, "run_times": {"this_property": ["r²SCAN DFPT Γ-point phonons, permittivity and Born charges with their ground state (14 atoms, 54 k-points, further k-points of its own for the field's response): 28 s on 16 vCPUs (AMD EPYC)."]}}